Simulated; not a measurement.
{"title": "CH₃F breaking the last Si–N back bond of (*N)SiF₃, on β-Si₃N₄(0001) with 6.0 NH₂ and 6.0 NH per nm² (after 2 HF)", "sort": "cleavage of the last back bond", "process": "chemical etching, by neutral molecules or atoms in a vacuum, with no ions, light or solvent", "equation": "(*N)SiF₃ + CH₃F(g) → *N(CH₃) + SiF₄(g)", "notation": "A star marks an atom that is bound to the rest of the solid, a dot a dangling bond, and (g) one molecule or atom in the gas.", "surface": "β-Si₃N₄(0001) with 6.0 NH₂ and 6.0 NH per nm². On the reacting Si atom, F took the place of NH₂. The surface had already been through (*N)₂(*NH)SiF + HF(g) → (*N)₂SiF₂···*NH₂. Then came (*N)₂SiF₂ + HF(g) → (*N)SiF₃ + *NH. Each earlier step gave the lowest such product that a search found, whatever its barrier. In the form from which the energies count, the reacting atom also has a dative bond (Si85–N148), which the step's equation leaves out.", "molecules": ["CH₃F, fluoromethane"], "series": [{"series": "A molecule breaks one of a surface atom's bonds (the proton's relay: none; the surface: β-Si₃N₄(0001) with 6.0 NH₂ and 6.0 NH per nm²; the site: 1; the bond: to *N (a back bond); the atom's end groups: F₃; the atom's bonds to the solid: 1; the earlier steps: 2 × HF)", "what_changes": "the etchant", "here": "CH₃F"}, {"series": "A molecule breaks one of a surface atom's bonds (the etchant: CH₃F; the proton's relay: none; the atom's end groups: F₃; the atom's bonds to the solid: 1; the earlier steps: 2 × HF; the kind of bond: one to the solid)", "what_changes": "the surface and its site", "here": "β-Si₃N₄(0001) with 6.0 NH₂ and 6.0 NH per nm²; site 1; (*N)SiF₃; bond to *N (a back bond)"}, {"series": "A molecule breaks one of a surface atom's bonds (the etchant: CH₃F; the proton's relay: none; the surface: β-Si₃N₄(0001) with 6.0 NH₂ and 6.0 NH per nm²; the site: 1; the atom's end groups at first: F; the kind of bond: one to the solid; the earlier steps' gas: HF)", "what_changes": "the number of earlier steps on that atom", "here": "2, (*N)SiF₃, bond to *N (a back bond)"}], "method": {"slab": "The slab was cut from the bulk crystal, with five atomic planes. Its lowest layers are held at the bulk's places, and their cut bonds are capped with H. Its top was annealed with the learned potential PET-MAD-S 1.6, and r²SCAN+rVV10 then chose among several forms. For this record DFT relaxed all but the 60 held atoms of the slab's 161 (Si₄₅N₆₈H₄₅F₃), in a periodic cell of 13.16 by 13.16 Å at 120° (1.50 nm²) that is 25 Å high. The cell's sides and the held atoms' places were set beforehand, with our DFT code, another plane-wave PAW code.", "dft": "Plane-wave PAW DFT in VASP 6.6.1, with a cutoff of 500 eV, the Γ point alone, Gaussian smearing of 0.01 eV and a dipole correction. Each gas is one molecule in a box, at the same cutoff. The PAW datasets are VASP's C_GW_new, F_GW_new, H_GW, N_GW_new and Si, whose projectors are applied in real space on slabs. Structures were converged on r²SCAN+rVV10's own forces, to 0.03 eV/Å unless a doubt says otherwise, by our optimiser, in which a learned potential only chooses the next point. Each energy is then a single point from a fresh start, with its total moment held at a whole number. Where a closed shell on a slab had orbitals that polarise easily, or a narrow gap, a start with opposed moments was tried too, and a triplet if that won, if the gap was narrow or, in r²SCAN+rVV10, if one atom had filled and empty levels close together. A molecule with a small gap was tried at other total moments. Other methods began from r²SCAN+rVV10's moments, and on a slab kept an open shell's total. The lowest state is given, and that search can miss a lower one. The values in HSE06-D3(BJ), rev-vdW-DF2 and RPBE are such single points on r²SCAN+rVV10's structures, and not those methods' own minima or saddles. RPBE has no dispersion term, so can put a state that dispersion binds, as it does a large adsorbed molecule, far too high. Short launches in RPBE start each run, seed its spins, and print the charges of r²SCAN+rVV10's orbitals, which they then hold still. Their energies and forces, of which VASP can warn, aren't used. HSE06's exact exchange is on VASP's coarser grid (PRECFOCK = Fast), which by an estimate puts about 1% of such cases off by 0.02 to 0.05 eV, or over 10% of a small value.", "search": "Paths were searched with the potential PET-MAD (PET-MAD-S 1.6, learned from r²SCAN without spin), with D3(BJ) added. From 1 choice of reacting atoms it relaxed 182 poses with the bonds half made, tried to climb from 11 of them to saddles, and drove the bonds from 42 other starts, and found 2 paths, repeats included. 2 of the lowest paths were then tried in DFT. The record gives one that runs downhill from the gas if there is one, and otherwise the lowest, preferring those without side reactions. Each saddle has a negative curvature in DFT, and was followed down on both sides. A lower path, or another reaction altogether, may exist. Any barrier between the gas and the path's start wasn't searched for in DFT. Beside those counts, a second search from 24 new starts, with another learned potential, offered DFT no further path. The lowest product was also sought by a second search, from new starts.", "clusters": "A value “on a cluster” is the slab's in HSE06-D3(BJ), plus the named method's less HSE06-D3(BJ)'s on CH10F4N2Si3, which is cut from each structure around the reacting atoms, with H on its 5 cut bonds. A gas is its own cluster. Those runs are PySCF's, all-electron and scalar-relativistic (X2C), with density fitting and no counterpoise correction. The functionals are in x2c-TZVPPall with added diffuse functions, and the VV10 and rVV10 terms are evaluated on densities that were converged without them. CCSD(T) is on restricted Hartree–Fock orbitals in x2c-TZVPPall, with a frozen core, and without the empty natural orbitals that MP2 and HSE06 hardly fill. MP2 adds those orbitals and the step to x2c-QZVPPall with diffuse functions, without extrapolating. Whatever the cluster leaves out, such as most of a molecule's binding by dispersion, stays the hybrid's. As a test of the cut, the change from r²SCAN+rVV10 to HSE06-D3(BJ) in the barrier differs by 0.00 eV between cluster and slab, or 0% of that value. In six steps of deposition, ωB97M-V's values on a cluster lay a mean 0.07 eV (6%) from its values on the whole slab in our DFT code, mostly binding more, and 0.19 eV (25%) for one adsorption.", "zero_point_terms": "They are harmonic, from the vibrations of 12 atoms at and around the reacting bonds, with all the others held. DFT's are from central differences of 0.03 Å, which soften the turning of an X–H, so that a free H₂'s or HF's reads up to about 200i cm⁻¹. "}, "known_errors": ["Where 17 saddles from the same search were set against experiments, mostly for small molecules on silicon and metals, r²SCAN+rVV10's energy from the gas was off by 0.38 eV on average (70% of their mean size), and too low in 16. Against seven measured activation energies of eliminations from silanes, halodisilanes and germanes in the gas, r²SCAN+rVV10 with zero-point terms was off by 0.18 eV on average (8%), and missed our mark on the changes between like reactions (0.28 eV off, or about 100% of their mean size). On those molecules ωB97M-V (7%) and CCSD(T) (5%) met our marks. The highest step of one atom's removal didn't predict the measured activation energies of eight whole etches of Si and SiO₂, and missed our mark. Three of those, all by halogens or their atoms, had a stage for which no path to a stable product was found, and the other five were off by 0.8 eV on average (about 80%). These checks, and any counts of repeated searches, are from calculations in our DFT code, another code. The quickest 26 of 28 steps that were searched afresh in both codes had the same sort of outcome, though in one a search found only a part of the path. Their r²SCAN+rVV10 barriers and other energies differed by a mean 0.018 eV (under 2%), and by at most 0.05 eV but for two reaction energies (0.13 and 0.28 eV), whose searches probably found different products. The other 2 weren't compared.", "In a random 44 steps with a whole barrier, a harder search from another seed moved that by a mean 0.04 eV (3%), and lowered no highest saddle by over 0.05 eV, but in two it found only a barrier 0.3 or 0.5 eV (5 or 48%) higher. Of eight with a partial or stray path, it lowered one by 1.05 eV (75% of those barriers' mean). Of 11 with no barrier, it gave a saddle in one. ", "Energies are electronic ones, extrapolated to no smearing, with no zero-point, thermal or entropy terms and no spin–orbit coupling. They hold for this slab and coverage, and the slab's size wasn't varied for this case.", "A surface that earlier steps prepared may not be in its lowest form. "], "doubts": ["The crystal's own narrow channels run straight through the slab, to its held back.", "Some of these results are doubtful; see the notes after them."], "reacting_bonds": {"mechanism_searched": "The reacting Si atom gains F, and the N atom from which it parts gains CH₃.", "site_and_mechanism": "directly", "bonds_to_form": ["Si85–F166", "N94–C162"], "bonds_to_break": ["F166–C162", "Si85–N94"]}, "outcome": "One saddle was found on the path.", "values": [{"quantity": "barrier", "definition": "The energy of the saddle less that of the adsorbed complex. The path itself starts 0.11 eV above the latter, and no barrier between those two was calculated.", "eV": {"r²SCAN+rVV10": 2.81, "CCSD(T) on a cluster": 3.17, "HSE06-D3(BJ)": 3.18, "rev-vdW-DF2": 2.67, "RPBE": 3.19, "ωB97M-V on a cluster": 3.14}, "agreement": "The slab's 3 methods with dispersion span 0.51 eV, or 18% of r²SCAN+rVV10's value.", "zero_point_term_to_add_eV": {"r²SCAN+rVV10": -0.08}}, {"quantity": "saddle's energy from the gas", "definition": "The energy of the saddle less that of the reactants apart. It's negative where the saddle lies below the gas's level.", "eV": {"r²SCAN+rVV10": 2.49, "CCSD(T) on a cluster": 2.9, "HSE06-D3(BJ)": 2.92, "rev-vdW-DF2": 2.4, "RPBE": 3.22, "ωB97M-V on a cluster": 2.86}, "agreement": "The slab's 3 methods with dispersion agree on the sign, and span 0.52 eV, or 21% of r²SCAN+rVV10's value. RPBE, without dispersion, has the same sign as r²SCAN+rVV10.", "zero_point_term_to_add_eV": {"r²SCAN+rVV10": -0.05}}, {"quantity": "reverse barrier", "definition": "The energy of the saddle less that of the path's end.", "eV": {"r²SCAN+rVV10": 3.66, "CCSD(T) on a cluster": 4.04, "HSE06-D3(BJ)": 3.98, "rev-vdW-DF2": 3.46, "RPBE": 3.61, "ωB97M-V on a cluster": 3.96}, "agreement": "The slab's 3 methods with dispersion span 0.52 eV, or 14% of r²SCAN+rVV10's value.", "zero_point_term_to_add_eV": {"r²SCAN+rVV10": -0.11}}, {"quantity": "largest rise", "definition": "Each method's own largest rise from one state to a later one, between the reactants and the products, among the states that it calculated. In r²SCAN+rVV10 it's from the adsorbed complex to the saddle.", "eV": {"r²SCAN+rVV10": 2.81, "CCSD(T) on a cluster": 3.17, "HSE06-D3(BJ)": 3.18, "rev-vdW-DF2": 2.67, "RPBE": 3.22, "ωB97M-V on a cluster": 3.14}, "agreement": "The slab's 3 methods with dispersion span 0.51 eV, or 18% of r²SCAN+rVV10's value.", "zero_point_term_to_add_eV": {"r²SCAN+rVV10": -0.08}}, {"quantity": "adsorption energy", "definition": "The energy of the adsorbed complex less that of the reactants apart. It's negative where the gas binds, before it reacts. Only places near the reacting sites were searched.", "eV": {"r²SCAN+rVV10": -0.32, "CCSD(T) on a cluster": -0.27, "HSE06-D3(BJ)": -0.27, "rev-vdW-DF2": -0.27, "RPBE": 0.03, "ωB97M-V on a cluster": -0.28}, "agreement": "The slab's 3 methods with dispersion agree on the sign, and span 0.05 eV, or 16% of r²SCAN+rVV10's value.", "zero_point_term_to_add_eV": {"r²SCAN+rVV10": 0.03}}, {"quantity": "reaction energy", "definition": "The energy of the products apart less that of the reactants apart. It's negative where the step releases energy. The surface after was relaxed from this path's end, and may not be in its lowest form.", "eV": {"r²SCAN+rVV10": -0.37, "CCSD(T) on a cluster": -0.5, "HSE06-D3(BJ)": -0.3, "rev-vdW-DF2": -0.37, "RPBE": -0.57, "ωB97M-V on a cluster": -0.33}, "agreement": "The slab's 3 methods with dispersion agree on the sign, and span 0.07 eV, or 19% of r²SCAN+rVV10's value. RPBE, without dispersion, has the same sign as r²SCAN+rVV10.", "zero_point_term_to_add_eV": {"r²SCAN+rVV10": 0.04}}, {"quantity": "reaction energy to the lowest product found", "definition": "The same equation's energy, to the lowest product of a separate search over sites and conformers, which a learned potential proposed and DFT relaxed. No path to that product was calculated. This case's series take this value. Its route or site: directly. In it N94 is bonded to C162, Si91 and Si88; C162 is bonded to H164, H163, H165 and N94.", "eV": {"r²SCAN+rVV10": -0.45, "HSE06-D3(BJ)": -0.39, "rev-vdW-DF2": -0.44, "RPBE": -0.61}, "agreement": "The slab's 3 methods with dispersion agree on the sign, and span 0.06 eV, or 13% of r²SCAN+rVV10's value. RPBE, without dispersion, has the same sign as r²SCAN+rVV10."}, {"quantity": "reaction energy before anything leaves", "definition": "The energy of the path's end less that of the reactants apart.", "eV": {"r²SCAN+rVV10": -1.17, "CCSD(T) on a cluster": -1.14, "HSE06-D3(BJ)": -1.06, "rev-vdW-DF2": -1.07, "RPBE": -0.39, "ωB97M-V on a cluster": -1.1}, "agreement": "The slab's 3 methods with dispersion agree on the sign, and span 0.11 eV, or 9% of r²SCAN+rVV10's value. RPBE, without dispersion, has the same sign as r²SCAN+rVV10.", "zero_point_term_to_add_eV": {"r²SCAN+rVV10": 0.06}}, {"quantity": "desorption energy of what leaves", "definition": "The energy of the products apart less that of the path's end. It includes the surface's relaxation afterwards, and no barrier to it was searched for.", "eV": {"r²SCAN+rVV10": 0.8, "CCSD(T) on a cluster": 0.64, "HSE06-D3(BJ)": 0.76, "rev-vdW-DF2": 0.7, "RPBE": -0.17, "ωB97M-V on a cluster": 0.78}, "agreement": "The slab's 3 methods with dispersion agree on the sign, and span 0.10 eV, or 13% of r²SCAN+rVV10's value. RPBE, without dispersion, has the opposite sign to r²SCAN+rVV10.", "zero_point_term_to_add_eV": {"r²SCAN+rVV10": -0.02}}], "rate_constants": {"about": "log₁₀ of rates in s⁻¹ over one saddle at one site, by harmonic transition-state theory. Each takes its method's energies, and r²SCAN+rVV10's quantum vibrations of the atoms that the zero-point terms cover, with those under 50 cm⁻¹ raised to that. The spread is that of the methods with dispersion. It isn't the whole error, since tunnelling, other paths, anharmonic motion and the other atoms' entropy are left out. None is given where a barrier is too low for the theory, or from a molecule that the method binds by under 3kT. They haven't been checked against measurements, and aren't rates of growth or etching.", "tables": [{"of": "From the gas over the saddle. It's for a free site and an ideal gas at 1 Torr, and holds while adsorbed molecules mostly desorb again. None is given where they would mostly fill the site.", "rates": [{"celsius": 25, "log10_per_second": {"r²SCAN+rVV10": -40.2, "CCSD(T) on a cluster": -47.1, "HSE06-D3(BJ)": -47.4, "rev-vdW-DF2": -38.7, "RPBE": -52.5, "ωB97M-V on a cluster": -46.5}, "spread_in_decades": 8.7}, {"celsius": 250, "log10_per_second": {"r²SCAN+rVV10": -22.2, "CCSD(T) on a cluster": -26.1, "HSE06-D3(BJ)": -26.3, "rev-vdW-DF2": -21.3, "RPBE": -29.2, "ωB97M-V on a cluster": -25.7}, "spread_in_decades": 5.0}, {"celsius": 600, "log10_per_second": {"r²SCAN+rVV10": -12.3, "CCSD(T) on a cluster": -14.7, "HSE06-D3(BJ)": -14.8, "rev-vdW-DF2": -11.8, "RPBE": -16.5, "ωB97M-V on a cluster": -14.4}, "spread_in_decades": 3.0}]}, {"of": "From the adsorbed complex over the saddle. The molecule can desorb instead, so this doesn't rank gases by how readily they react.", "rates": [{"celsius": 25, "log10_per_second": {"r²SCAN+rVV10": -35.0, "CCSD(T) on a cluster": -41.1, "HSE06-D3(BJ)": -41.3, "rev-vdW-DF2": -32.6, "RPBE": null, "ωB97M-V on a cluster": -40.5}, "spread_in_decades": 8.7}, {"celsius": 250, "log10_per_second": {"r²SCAN+rVV10": -15.2, "CCSD(T) on a cluster": -18.6, "HSE06-D3(BJ)": -18.7, "rev-vdW-DF2": -13.8, "RPBE": null, "ωB97M-V on a cluster": -18.3}, "spread_in_decades": 4.9}, {"celsius": 600, "log10_per_second": {"r²SCAN+rVV10": -4.5, "CCSD(T) on a cluster": -6.6, "HSE06-D3(BJ)": -6.6, "rev-vdW-DF2": -3.7, "RPBE": null, "ωB97M-V on a cluster": -6.4}, "spread_in_decades": 2.9}]}, {"of": "Backwards from the path's end over the saddle. The molecule can desorb instead, so this doesn't rank gases by how readily they react.", "rates": [{"celsius": 25, "log10_per_second": {"r²SCAN+rVV10": -48.1, "CCSD(T) on a cluster": -54.6, "HSE06-D3(BJ)": -53.5, "rev-vdW-DF2": -44.8, "RPBE": null, "ωB97M-V on a cluster": -53.3}, "spread_in_decades": 9.8}, {"celsius": 250, "log10_per_second": {"r²SCAN+rVV10": -22.1, "CCSD(T) on a cluster": -25.8, "HSE06-D3(BJ)": -25.2, "rev-vdW-DF2": -20.2, "RPBE": null, "ωB97M-V on a cluster": -25.0}, "spread_in_decades": 5.6}, {"celsius": 600, "log10_per_second": {"r²SCAN+rVV10": -8.1, "CCSD(T) on a cluster": -10.3, "HSE06-D3(BJ)": -10.0, "rev-vdW-DF2": -7.0, "RPBE": null, "ωB97M-V on a cluster": -9.9}, "spread_in_decades": 3.3}]}]}, "notes": ["The search met a form of the surface 0.13 eV below the one that it began from, and energies count from the lower. A state that doesn't share that form may be too high by about as much."], "states": {"about": "All of these are r²SCAN+rVV10's, unless a key names another method. An atom's number is its place in the cell, and a bonded neighbour is any atom within about 1.3 times the sum of the covalent radii, which at a saddle can be a mere contact. Energies count from the surface before the step, with any arriving gas far away. An imaginary wavenumber is from DFT's curvature along a direction that the optimiser's model gave, so its size is roughly a lower limit. Stiff vibrations are the harmonic ones above 1300 cm⁻¹, of the atoms around the reacting bonds alone. A slab's gap and edges are those of the whole thin slab at its k-points, surface states and underside included, so they aren't the material's own. Where a molecule has no bound empty level, its LUMO is a state of its box. The dipole is the whole cell's, and is positive where its positive end is on top. Bader's charges are from VASP's smooth valence density, in basins that critic2 found, and in tests lay up to 0.23 e from those of our DFT code (about 6% of Si's, and 10% of H's). ", "in_order": [{"state": "the surface before the step", "is": "a minimum", "lengths_Å": {"Si85–N94": 1.74}, "bonded_neighbours_Å": {"Si85": "F157 1.61, F160 1.62, F158 1.64, N94 1.74, N148 2.06", "N94": "Si91 1.72, Si85 1.74, Si88 1.74"}, "bader_charges_e": {"Si85": 3.23, "N94": -2.29}, "gap_eV": {"r²SCAN+rVV10": 4.06, "HSE06-D3(BJ)": 4.61}, "band_edges_from_the_vacuum_eV": {"r²SCAN+rVV10": {"highest_filled": -4.98, "lowest_empty": -0.92}, "HSE06-D3(BJ)": {"highest_filled": -5.58, "lowest_empty": -0.98}}, "dipole_e_Å": 0.15}, {"state": "the arriving gas", "is": "a molecule of CH₃F", "lengths_Å": {"F166–C162": 1.39}, "stiff_vibrations_per_cm": [1467, 1481, 1483, 3018, 3108, 3110], "bonded_neighbours_Å": {"C162": "H165 1.09, H163 1.09, H164 1.09, F166 1.39", "F166": "C162 1.39"}, "bader_charges_e": {"C162": 0.56, "F166": -0.67}, "homo_lumo_gap_eV": {"r²SCAN+rVV10": 8.3, "HSE06-D3(BJ)": 9.04}}, {"state": "the adsorbed complex", "is": "a minimum off the path, the lowest that was found with the gas whole, which may lie at another site", "energy_eV": -0.32, "lengths_Å": {"F166–C162": 1.4, "F166–H151": 2.05, "F166–H137": 2.31}, "stiff_vibrations_per_cm": [1468, 1473, 1477, 3032, 3128, 3145], "bonded_neighbours_Å": {"H137": "N133 1.01", "H151": "N148 1.02", "C162": "H165 1.09, H164 1.09, H163 1.09, F166 1.40", "F166": "C162 1.40"}, "bader_charges_e": {"H137": 0.47, "H151": 0.48, "C162": 0.55, "F166": -0.68, "sum over the atoms from the gas": 0.0}, "gap_eV": {"r²SCAN+rVV10": 4.0, "HSE06-D3(BJ)": 4.51}, "dipole_e_Å": 0.38}, {"state": "the path's start", "is": "a minimum", "energy_eV": -0.21, "lengths_Å": {"Si85–F166": 4.74, "N94–C162": 5.13, "F166–C162": 1.4, "Si85–N94": 1.75}}, {"state": "the saddle", "is": "a saddle", "energy_eV": 2.49, "lengths_Å": {"Si85–F166": 1.7, "N94–C162": 2.54, "F166–C162": 2.13, "Si85–N94": 2.25}, "angles_deg": {"C162–F166–Si85": 108, "N94–Si85–F166": 82, "F166–C162–N94": 68, "Si85–N94–C162": 81}, "imaginary_wavenumber_per_cm": 369, "stiff_vibrations_per_cm": [1396, 1416, 3124, 3297, 3390], "bonded_neighbours_Å": {"Si85": "F157 1.62, F158 1.64, F160 1.66, F166 1.70, N148 1.93, N94 2.25", "N94": "Si91 1.73, Si88 1.76, Si85 2.25", "C162": "H164 1.07, H165 1.08, H163 1.08", "F166": "Si85 1.70"}, "bader_charges_e": {"Si85": 3.26, "N94": -2.04, "C162": 0.0, "F166": -0.8}, "gap_eV": {"r²SCAN+rVV10": 1.06, "HSE06-D3(BJ)": 1.92}, "dipole_e_Å": -0.31}, {"state": "the path's end", "is": "a minimum", "energy_eV": -1.17, "lengths_Å": {"Si85–F166": 1.66, "N94–C162": 1.48, "F166–C162": 4.64, "Si85–N94": 3.84}, "stiff_vibrations_per_cm": [1456, 1479, 1509, 2994, 3077, 3134], "bonded_neighbours_Å": {"Si85": "F158 1.60, F157 1.61, F166 1.66, F160 1.68, N148 1.85", "N94": "C162 1.48, Si91 1.72, Si88 1.76", "C162": "H165 1.09, H163 1.09, H164 1.10, N94 1.48", "F166": "Si85 1.66"}, "bader_charges_e": {"Si85": 3.27, "N94": -1.92, "C162": 0.38, "F166": -0.86}, "gap_eV": {"r²SCAN+rVV10": 4.44, "HSE06-D3(BJ)": 5.02}, "dipole_e_Å": -0.36}, {"state": "the surface after the step", "is": "a minimum", "lengths_Å": {"N94–C162": 1.48}, "stiff_vibrations_per_cm": [1453, 1477, 1511, 2979, 3042, 3127], "bonded_neighbours_Å": {"N94": "C162 1.48, Si91 1.74, Si88 1.76", "C162": "H165 1.09, H163 1.09, H164 1.10, N94 1.48"}, "bader_charges_e": {"N94": -1.91, "C162": 0.38}, "gap_eV": {"r²SCAN+rVV10": 3.9, "HSE06-D3(BJ)": 4.35}, "band_edges_from_the_vacuum_eV": {"r²SCAN+rVV10": {"highest_filled": -4.52, "lowest_empty": -0.62}, "HSE06-D3(BJ)": {"highest_filled": -5.13, "lowest_empty": -0.78}}, "dipole_e_Å": 0.54}, {"state": "the leaving gas", "is": "a molecule of SiF₄", "lengths_Å": {"Si85–F166": 1.56}, "bonded_neighbours_Å": {"Si85": "F160 1.56, F158 1.56, F157 1.56, F166 1.56", "F166": "Si85 1.56"}, "bader_charges_e": {"Si85": 3.3, "F166": -0.82}, "homo_lumo_gap_eV": {"r²SCAN+rVV10": 10.5, "HSE06-D3(BJ)": 11.51}}]}, "structures": {"about": "Positions in Å of the reacting groups and the atoms that hold them, with the vacuum along +z. The minima and saddles are r²SCAN+rVV10's. The slab is periodic in its plane, so two bonded atoms may be printed a cell apart.", "the path's start": "Si85 1.71 3.72 15.14; Si88 3.94 4.03 13.10; Si91 1.16 5.23 12.99; N94 2.23 3.96 13.48; N148 0.21 4.93 14.47; F157 0.55 2.76 15.72; F158 2.92 2.68 15.55; F160 2.10 4.87 16.20; C162 1.16 -0.08 16.47; H163 1.38 0.77 17.11; H164 1.38 0.17 15.43; H165 1.72 -0.97 16.77; F166 -0.21 -0.38 16.57", "the saddle": "Si85 1.55 4.64 15.75; Si88 3.96 4.03 13.17; Si91 1.21 5.20 13.03; N94 2.28 4.03 13.71; N148 0.20 5.26 14.52; F157 0.71 5.07 17.06; F158 2.85 3.95 16.46; F160 2.32 6.10 15.58; C162 2.10 1.73 14.78; H163 2.80 2.02 15.56; H164 2.45 1.67 13.77; H165 1.22 1.17 15.06; F166 0.76 3.13 15.65", "the path's end": "Si85 0.31 5.89 16.12; Si88 3.97 4.05 13.09; Si91 1.20 5.20 13.05; N94 2.25 3.90 13.47; N148 0.01 5.27 14.40; F157 0.23 7.48 16.35; F158 0.65 4.85 17.29; F160 1.94 6.03 15.73; C162 2.07 3.04 14.66; H163 2.73 3.33 15.48; H164 2.25 1.99 14.41; H165 1.05 3.08 15.04; F166 -1.32 5.72 16.35"}, "notes_on_the_results": {"doubts": ["Another proposed path, which might be lower, came to nothing in DFT. It reacted in another way first.", "At the path's end what is to leave is still bonded to an overfull atom (Si85–N148). No sound way on from there was found, so a higher saddle may follow."]}, "run_times": ["search for the lowest product with the learned potential PET-MAD and D3(BJ), 4 runs (159 to 166 atoms): 494 to 945 s each on 16 vCPUs (AMD EPYC, Intel Xeon).", "relaxations with the learned potential PET-MAD and D3(BJ) (161 atoms): 590 s on 8 vCPUs (Intel Xeon).", "search for the step's paths with the learned potential PET-MAD and D3(BJ) (166 atoms): 14,140 s on 16 vCPUs (Intel Xeon).", "starts for a second search with the learned potential PET-MAD and D3(BJ) (166 atoms): 882 s on 8 vCPUs (AMD EPYC).", "searches for saddles and their ends with a learned potential, and not DFT (166 atoms): 220 s on one shared H100.", "first guesses at the step's saddles with the learned potential PET-MAD and D3(BJ) (166 atoms): 559 s on 16 vCPUs (Intel Xeon).", "relaxations with a learned potential, and not DFT (161 atoms): 72 s on one shared H100.", "checks of the proposed structures with the learned potential PET-MAD and D3(BJ) (166 atoms): 64 s on 8 vCPUs (AMD EPYC).", "single points of a molecule or a capped cluster in HSE06-D3(BJ), ωB97M-V, r²SCAN+rVV10, in a triple-zeta basis, in PySCF, 7 runs (5 to 20 atoms): 17 to 172 s each on 8 vCPUs (AMD EPYC, Intel Xeon).", "CCSD(T) of a molecule or a capped cluster in a triple-zeta basis, with MP2 in a quadruple-zeta one, in PySCF, 4 runs (15 to 20 atoms): 264 to 1,265 s each on 16 vCPUs (AMD EPYC, Intel Xeon).", "CCSD(T) of a molecule or a capped cluster in a triple-zeta basis, with MP2 in a quadruple-zeta one, in PySCF, 3 runs (5 to 15 atoms): 13 to 111 s each on 8 vCPUs (AMD EPYC, Intel Xeon)."]}